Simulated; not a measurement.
{"formula": "Ca2Mg2As3", "space_group": "C2/m", "property": "elastic stiffness", "method": {"name": "r²SCAN, from the stresses under strains of about 1% with the atoms relaxed, at 0 K", "program": "dft", "known_error": "In our tests of r²SCAN on semiconductors and insulators without moments, the bulk modulus was typically 6% from the measured one (167 crystals), and the shear modulus 4%, mostly too high (57)."}, "notes": ["The constants are the independent ones, in Voigt's notation, with x along a and y in the plane of a and b.", "The first three moduli are a polycrystal's, as Hill's means of Reuss's and Voigt's bounds, and they give the sound speeds and the Debye temperature. The hydrostatic bulk modulus is a single crystal's, in the limit of zero pressure. The minimum conductivity is Cahill's estimate of what vibrations alone would carry in the same solid fully disordered, at high temperature, and isn't the crystal's.", "An elastically stable crystal can still have unstable vibrations."], "structure": {"cell": {"a": 15.812, "b": 4.328, "c": 11.949, "beta": 125.87}, "sites": [["Ca", "4i", 0.1178, 0, 0.4683], ["Ca", "4i", 0.2314, 0, 0.8289], ["Mg", "4i", 0.0876, 0, 0.1591], ["Mg", "4i", 0.4527, 0, 0.1828], ["As", "4i", 0.1261, 0, 0.9732], ["As", "4i", 0.3456, 0, 0.6874], ["As", "4i", 0.4174, 0, 0.3791]], "relaxed_in": "r²SCAN", "starting_structure": "a calculated one from the Alexandria database"}, "values": {"bulk_modulus_GPa": 52.1, "shear_modulus_GPa": 34.6, "young_modulus_GPa": 85.0, "poisson_ratio": 0.23, "elastically_stable": true, "elastic_constants_GPa": {"C11": 99.8, "C12": 25.2, "C13": 22.8, "C22": 110, "C23": 30.9, "C33": 106, "C44": 36.6, "C55": 35.0, "C66": 26.4, "C15": -7.4, "C25": 1.1, "C35": -9.2, "C46": -4.2}, "density_g_per_cm3": 3.54, "hydrostatic_bulk_modulus_GPa": 51.5, "bulk_modulus_bounds_GPa": [51.5, 52.6], "shear_modulus_bounds_GPa": [33.8, 35.4], "universal_anisotropy_index": 0.25, "bulk_over_shear_modulus": 1.5, "young_moduli_along_x_y_z_GPa": [90.4, 96.5, 92.9], "linear_compressibilities_along_x_y_z_per_TPa": [7.36, 5.56, 6.48], "longitudinal_sound_speed_km_per_s": 5.26, "transverse_sound_speed_km_per_s": 3.13, "mean_sound_speed_km_per_s": 3.46, "debye_temperature_K": 359, "minimum_lattice_thermal_conductivity_W_per_m_K": 0.78}, "ground_state": {"method": "r²SCAN", "program": "dft", "energy_above_hull_meV_per_atom": 45, "magnetic_order": "none"}, "notes_on_the_results": {"notes": ["The remaining notes are on the crystal's structure and ground state.", "At its size, the gap in r²SCAN is typically 20 to 40% too narrow, by our tests, and can be under half the real one."]}, "run_times": {"this_property": ["r²SCAN relaxation in a fixed cell for the elastic constants, 9 runs (14 atoms, 180 k-points): from 27 s (4 steps) to 1.7 min (5 steps) on 16 vCPUs, summing to 8.3 min.", "r²SCAN single point for the elastic constants (14 atoms, 180 k-points): 15 s on 16 vCPUs (AMD EPYC).", "Together these used 2.3 vCPU-hours."]}}